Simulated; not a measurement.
{"formula": "Sc5Zr5As6", "space_group": "Amm2", "property": "plasma frequency and Fermi velocity", "method": {"name": "r²SCAN", "program": "The DFT code and BoltzTraP2 26.3.1", "known_error": "In our tests on 28 metals, its plasma frequencies missed the measured ones by 13% in the median and were mostly too high, most of all in the magnets Fe and FeSn, at 1.7 and 2.6 times the measured."}, "notes": ["BoltzTraP2 interpolated the bands from 806 irreducible k-points. The sums over the Fermi surface are at 300 K, without spin–orbit coupling. The plasma frequency is Drude's, unscreened. All electrons are taken to have one mean free path λ, which isn't calculated. Correlations that make electrons heavier are left out."], "structure": {"cell": {"a": 5.594, "b": 13.923, "c": 8.02}, "sites": [["Sc", "2a", 0, 0, 0], ["Sc", "4d", 0, 0.1293, 0.389], ["Sc", "4e", 0.5, 0.1296, 0.1311], ["Zr", "2b", 0.5, 0, 0.5216], ["Zr", "8f", 0.2502, 0.1664, 0.759], ["As", "2a", 0, 0, 0.6393], ["As", "2b", 0.5, 0, 0.8829], ["As", "4d", 0, 0.1892, 0.0705], ["As", "4e", 0.5, 0.1909, 0.4489]], "relaxed_in": "r²SCAN", "starting_structure": "a calculated one from the Alexandria database"}, "values": {"plasma_frequency_eV": 3.32, "rms_fermi_velocity_1e5_m_per_s": 4.21, "resistivity_times_mean_free_path_1e-16_ohm_m2": 20.5, "lowest_plasma_frequency_eV": 2.44, "highest_plasma_frequency_eV": 4.51, "resistivity_times_mean_free_path_along_best_axis_1e-16_ohm_m2": 12.8, "resistivity_times_mean_free_path_along_worst_axis_1e-16_ohm_m2": 32.1}, "ground_state": {"method": "r²SCAN", "program": "dft", "energy_above_hull_meV_per_atom": 34, "magnetic_order": "none"}, "notes_on_the_results": {"notes": ["The plasma frequency is 4.51 eV along a, 2.60 along b and 2.44 along c, with a root mean square of 3.32. On their own k-mesh, these sums have 0.46 states per eV and atom at the Fermi level.", "The resistivity times λ is 12.8 × 10⁻¹⁶ Ω m² along a, 27.0 along b and 32.1 along c, with a harmonic mean of 20.5."]}, "run_times": {"this_property": ["r²SCAN single point with band energies, 7 runs (16 atoms, 175 k-points): from 12 s (bands at 52 k-points) to 97 s (bands at 320 k-points) on 16 vCPUs, summing to 6.4 min.", "BoltzTraP2, band interpolation and Boltzmann transport, 4 runs (16 atoms, 6 bands): from 3 s (52 irreducible k-points) to 7 s (806 irreducible k-points) on 4 vCPUs (AMD EPYC), summing to 16 s.", "Together these used 1.7 vCPU-hours."]}}